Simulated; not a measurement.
{"formula": "ZnZrN2", "space_group": "P3m1", "property": "elastic stiffness", "method": {"name": "r²SCAN, from the stresses under strains of about 1% with the atoms relaxed, at 0 K", "program": "dft", "known_error": "In our tests of r²SCAN on semiconductors and insulators without moments, the bulk modulus was typically 6% from the measured one (167 crystals), and the shear modulus 4%, mostly too high (57)."}, "notes": ["The constants are the independent ones, in Voigt's notation, with x along a and y in the plane of a and b.", "The first three moduli are a polycrystal's, as Hill's means of Reuss's and Voigt's bounds, and they give the sound speeds and the Debye temperature. The hydrostatic bulk modulus is a single crystal's, in the limit of zero pressure. The minimum conductivity is Cahill's estimate of what vibrations alone would carry in the same solid fully disordered, at high temperature, and isn't the crystal's.", "An elastically stable crystal can still have unstable vibrations.", "The remaining notes are on the crystal's structure and ground state.", "The gap in r²SCAN is typically 20 to 30% too narrow, by our tests."], "values": {"bulk_modulus_GPa": 193, "shear_modulus_GPa": 88.9, "young_modulus_GPa": 231, "poisson_ratio": 0.3, "elastically_stable": true, "elastic_constants_GPa": {"C11": 364, "C12": 137, "C13": 93.7, "C33": 361, "C44": 55.5, "C14": 5.8}, "density_g_per_cm3": 6.24, "hydrostatic_bulk_modulus_GPa": 193, "bulk_modulus_bounds_GPa": [193, 193], "shear_modulus_bounds_GPa": [81.9, 95.9], "universal_anisotropy_index": 0.86, "bulk_over_shear_modulus": 2.17, "young_moduli_along_x_y_z_GPa": [301, 301, 326], "linear_compressibilities_along_x_y_z_per_TPa": [1.64, 1.64, 1.92], "longitudinal_sound_speed_km_per_s": 7.06, "transverse_sound_speed_km_per_s": 3.77, "mean_sound_speed_km_per_s": 4.22, "debye_temperature_K": 544, "minimum_lattice_thermal_conductivity_W_per_m_K": 1.5}, "structure": {"cell": {"a": 3.279, "c": 5.275}, "sites": [["Zn", "1a", 0, 0, 0], ["Zr", "1b", "1/3", "2/3", 0.448], ["N", "1a", 0, 0, 0.6332], ["N", "1c", "2/3", "1/3", 0.1899]], "relaxed_in": "r²SCAN", "starting_structure": "a calculated one from the Materials Project"}, "ground_state": {"method": "r²SCAN", "program": "dft", "energy_above_hull_meV_per_atom": 0, "magnetic_order": "none"}, "run_times": {"this_property": ["r²SCAN relaxation in a fixed cell for the elastic constants, 5 runs (4 atoms, 450 k-points): from 4 s (2 steps) to 19 s (5 steps) on 4 vCPUs (AMD EPYC), summing to 73 s."]}}